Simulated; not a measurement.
{"formula": "RbIn2TaBr8", "space_group": "P2/m", "property": "band gap", "method": {"name": "HSE06, without phonons or spin–orbit coupling, but for the values that name the coupling", "program": "dft", "known_error": "We have no test on such crystals, and in our tests on other compounds of early transition metals HSE06 was usually wider than the measured gap, mostly an edge of absorption, by 0.4 to 1.0 eV."}, "notes": ["The change that spin–orbit coupling makes to the gap is from HSE06 made self-consistent with it.", "Coordinates of k are in the reciprocal axes of the conventional cell."], "caution": "The crystal's structure or ground state is in some doubt; see the notes after the results.", "values": {"band_gap_eV": 0.89, "gap_type": "indirect", "valence_top_at": "Γ", "conduction_bottom_at": "zone-boundary point k = (0.5, 0.5, 0)", "least_direct_gap_eV": 0.99, "least_direct_gap_at": "zone-boundary point k = (0.5, 0, 0)", "band_gap_with_spin_orbit_eV": 0.86, "least_direct_gap_with_spin_orbit_eV": 0.94}, "structure": {"cell": {"a": 6.245, "b": 9.517, "c": 7.556, "beta": 114.37}, "sites": [["Rb", "1a", 0, 0, 0], ["In", "2k", 0, 0.2334, 0.5], ["Ta", "1b", 0, 0.5, 0], ["Br", "2m", 0.3133, 0, 0.7128], ["Br", "2n", 0.2289, 0.5, 0.7958], ["Br", "4o", 0.2649, 0.3116, 0.2216]], "relaxed_in": "r²SCAN+rVV10", "starting_structure": "a calculated one from the Alexandria database"}, "ground_state": {"method": "r²SCAN+rVV10", "program": "dft", "energy_above_hull_meV_per_atom": 92, "band_gap_eV": 0.57, "band_gap_with_spin_orbit_eV": 0.53, "magnetic_order": "none"}, "notes_on_the_results": {"notes": ["The remaining notes are on the crystal's structure and ground state.", "The crystal's strongest bonds, judged by their lengths, formed layers before its relaxation, and now form a three-dimensional network."]}, "run_times": {"this_property": ["HSE06 single point with band energies (12 atoms, 40 k-points, bands at 8 k-points): 22 s on 32 vCPUs (Intel Xeon).", "HSE06 single point with band energies (12 atoms, 12 k-points, bands at 2 k-points): 18 s on 16 vCPUs (Intel Xeon).", "HSE06 single point (12 atoms, 40 k-points): 14 s on 32 vCPUs (Intel Xeon).", "HSE06+SOC single point with band energies (12 atoms, 12 k-points, bands at 2 k-points): 1.8 min on 16 vCPUs (Intel Xeon).", "Together these used 53 vCPU-minutes."]}}